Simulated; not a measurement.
{"formula": "C18H16N4Pt", "space_group": "C2/c", "property": "Bader charges", "method": {"name": "r²SCAN+rVV10, with Bader's analysis of the density", "program": "our DFT code", "known_error": "In our tests on over 100 crystals, our DFT code's and VASP's mean charges of an element differed by 0.01 e in the median, and by about 0.3 e at most, in perchlorates, where our DFT code's match a calculation with all the electrons."}, "notes": ["Sites are numbered by element in the order of the structure's list, and are given only where an element's atoms differ by 0.05 e or more.", "A Bader charge is not an oxidation state: in a salt it's usually smaller, and in an alloy it also counts how the atoms share the space.", "Our own script averages the atoms' charges, and gives any maximum of the density on a bond between two like atoms of a non-metal or metalloid to those atoms.", "The values leave out spin–orbit coupling.", "The remaining notes are on the crystal's structure and ground state.", "In a crystal of molecules, the gap in r²SCAN+rVV10 was typically 35 to 45% narrower than by G₀W₀ in our tests."], "structure": {"cell": {"a": 14.481, "b": 11.023, "c": 9.885, "beta": 107.29}, "sites": [["N", "8f", 0.0656, 0.1725, 0.3796], ["N", "8f", 0.168, 0.3439, 0.1085], ["H", "8f", 0.0184, 0.4662, 0.9127], ["H", "8f", 0.0648, 0.2422, 0.8663], ["H", "8f", 0.0956, 0.3381, 0.6011], ["H", "8f", 0.1108, 0.4665, 0.8233], ["H", "8f", 0.1718, 0.1258, 0.0679], ["H", "8f", 0.1782, 0.3594, 0.5049], ["H", "8f", 0.2164, 0.2875, 0.6744], ["H", "8f", 0.2197, 0.0762, 0.6839], ["Pt", "4e", 0, 0.333, 0.25], ["C", "8f", 0.0352, 0.1584, 0.8135], ["C", "8f", 0.0355, 0.064, 0.3179], ["C", "8f", 0.0367, 0.4889, 0.8173], ["C", "8f", 0.0714, 0.0473, 0.8827], ["C", "8f", 0.1056, 0.3372, 0.1599], ["C", "8f", 0.1291, 0.1765, 0.5085], ["C", "8f", 0.1412, 0.042, 0.0165], ["C", "8f", 0.1574, 0.297, 0.5764], ["C", "8f", 0.1681, 0.0688, 0.5794]], "relaxed_in": "r²SCAN+rVV10", "starting_structure": "a measured one from the Crystallography Open Database"}, "values": {"mean_charges_e": {"N": -1.35, "H": 0.08, "Pt": 0.79, "C": 0.19}, "charges_of_unlike_sites_e": {"N1": -1.3, "N2": -1.4, "H1": 0.05, "H2": 0.09, "H3": 0.05, "H4": 0.06, "H5": 0.12, "H6": 0.06, "H7": 0.06, "H8": 0.11, "C1": -0.03, "C2": 0.51, "C3": -0.11, "C4": 0.01, "C5": 0.83, "C6": 0.57, "C7": -0.02, "C8": -0.02, "C9": -0.03}, "mean_basin_volumes_Å3": {"N": 17.9, "H": 6.3, "Pt": 16.5, "C": 10.0}}, "ground_state": {"method": "r²SCAN+rVV10", "program": "our DFT code", "energy_above_hull_meV_per_atom": 189, "magnetic_order": "none"}, "notes_on_the_results": {"notes": ["The basins leave out 2% of the cell, where the density is under 0.001 electrons per bohr³.", "The remaining notes are on the crystal's structure and ground state.", "Its volume ends 7% smaller than in the measured structure from which it began. The calculation leaves out thermal and zero-point expansion."]}, "run_times": {"this_property": ["Our DFT code, r²SCAN+rVV10 single point with Bader charges (78 atoms, 48 k-points): 81 s on 16 vCPUs (Intel Xeon)."]}}